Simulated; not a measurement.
{"formula": "Pd2TiSn", "space_group": "Fm-3m", "property": "relaxed structure and ground state", "method": {"name": "BLYP", "program": "dft", "in_general": "The crystal is relaxed with density functional theory in a plane-wave PAW code, using BLYP, a GGA functional, with spin. DFT starts from a learned potential's guess (PET-MAD or PET-OMat) where that lies near the starting structure, and from the starting structure too where the guess goes far. A few collinear magnetic orders are tried wherever a moment survives, and the relaxation keeps the starting symmetry unless such an order lowers it. All this is at 0 K, for perfectly ordered crystals, without zero-point energy, spin–orbit coupling, a Hubbard U or long-range dispersion forces."}, "structure": {"cell": {"a": 6.581}, "sites": [["Pd", "8c", 0.25, 0.25, 0.25], ["Ti", "4a", 0, 0, 0], ["Sn", "4b", 0.5, 0.5, 0.5]], "relaxed_in": "BLYP", "starting_structure": "a calculated one from the Materials Cloud three-dimensional crystals database, as copied in the data set Massive Atomic Diversity", "before_relaxation": {"space_group": "Fm-3m", "cell": {"a": 6.374}, "sites": [["Pd", "8c", 0.25, 0.25, 0.25], ["Ti", "4a", 0, 0, 0], ["Sn", "4b", 0.5, 0.5, 0.5]]}}, "values": {"volume_Å3_per_atom": 17.81, "density_g_per_cm3": 8.84, "formation_energy_eV_per_atom": -0.467, "band_gap_eV": 0.0, "magnetic_order": "none"}, "notes_on_the_results": {"notes": ["Relaxed Pd₂TiSn: space group Fm-3m, 4 atoms in the primitive cell, 17.81 Å³ per atom, 8.84 g/cm³", "Neighbours: Pd has 4 Ti at 2.85 Å, 4 Sn at 2.85 Å and 6 Pd at 3.29 Å. Ti has 8 Pd at 2.85 Å and 6 Sn at 3.29 Å. Sn has 8 Pd at 2.85 Å and 6 Ti at 3.29 Å.", "Formation energy: −0.467 eV per atom, from fcc Pd (space group Fm-3m, ferromagnetic in BLYP, unlike the real metal), hcp Ti (space group P6_3/mmc) and grey Sn (space group Fd-3m).", "Magnetism: no moments. No lower state came from starting with parallel or opposed spins.", "Band gap (BLYP): none, so it is a metal. The density of states at the Fermi level, averaged over about 0.1 eV, is 0.67 per eV per atom."]}, "run_times": {"this_calculation": ["BLYP single point, 8 runs: from 3 s (4 atoms, 5×5×5 k-mesh, spin-polarised) to 17 s (8 atoms, 256 k-points, spin-polarised, light settings) on 4 vCPUs, summing to 63 s.", "BLYP relaxation, 2 runs (4 atoms): 4 s (8×8×8 k-mesh, 5 steps) and 16 s (14×14×14 k-mesh, 4 steps) on 4 vCPUs.", "BLYP single point with band energies (4 atoms, 9×9×9 k-mesh, bands at 108 k-points): 5 s on 4 vCPUs (AMD EPYC).", "Together these used 5.9 vCPU-minutes."]}}